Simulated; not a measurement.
{"formula": "BiNiF5", "space_group": "C2/c", "property": "band gap", "method": {"name": "HSE06, without phonons or spin–orbit coupling, but for the values that name the coupling", "program": "dft", "known_error": "In our tests on 44 magnetic insulators of 3d metals, HSE06 missed the measured gap, mostly an edge of absorption, by 0.7 eV on average, and was usually too wide."}, "notes": ["HSE06's band edges were sought on its k-mesh, at points where the ground state's bands lie at or near their edges, and where its own levels pointed to a narrower gap. So a place that symmetry doesn't fix is usually taken from those bands, and is only rough.", "Excitations within a partly filled d shell can absorb light far below this gap.", "That is with the moments along c, and is only an estimate, since a magnet's band edges may be other states in the two methods.", "Coordinates of k are in the reciprocal axes of the conventional cell.", "The remaining notes are on the crystal's structure and ground state.", "r²SCAN+U can choose the wrong magnetic order, or give one to a crystal that really has none."], "structure": {"cell": {"a": 9.163, "b": 6.643, "c": 7.724, "beta": 114.98}, "sites": [["Bi", "4e", 0, 0.445, 0.25], ["Ni", "4a", 0, 0, 0], ["F", "4e", 0, 0.0877, 0.25], ["F", "8f", 0.0054, 0.3037, 0.9617], ["F", "8f", 0.236, 0.0125, 0.6205]], "relaxed_in": "r²SCAN+U (U = 2.4 eV on Ni)", "starting_structure": "a calculated one from the Alexandria database"}, "values": {"band_gap_eV": 5.48, "gap_type": "indirect, but nearly direct", "valence_top_at": "zone-boundary point k = (0.5, 0.5, 0)", "conduction_bottom_at": "near k = (0.47, 0, 0.08)", "least_direct_gap_eV": 5.5, "least_direct_gap_at": "zone-boundary point k = (0.5, 0.5, 0)", "band_gap_with_spin_orbit_eV": 4.92, "sizes_of_the_largest_moments_within_atomic_spheres_μB": {"Ni": 1.75}}, "ground_state": {"method": "r²SCAN+U", "program": "dft", "energy_above_hull_meV_per_atom": 68, "band_gap_eV": 4.47, "band_gap_with_spin_orbit_eV": 3.91, "magnetic_order": "antiferromagnetic"}, "notes_on_the_results": {"notes": ["The gap with spin–orbit coupling is HSE06's, less the 0.56 eV that the coupling takes from the gap in r²SCAN+U on this structure."]}, "run_times": {"this_property": ["HSE06 single point with band energies (14 atoms, 30 k-points, bands at 8 k-points, spin-polarised): 45 s on 16 vCPUs (AMD EPYC)."]}}